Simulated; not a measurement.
{"formula": "Sr9Cu2Zn4O14", "space_group": "C2/m", "property": "Seebeck coefficient against doping and temperature", "of": {"carriers": "holes"}, "method": {"name": "Boltzmann equation at a constant relaxation time, on HSE06's bands with spin–orbit coupling, as our own script fitted them to its levels and r²SCAN's", "program": "The DFT code and BoltzTraP2 26.3.1", "known_error": "In our only tests with gaps over 1 eV in r²SCAN, on three oxides and TiCoSb, whose gaps reach 2.2 eV, it fell short of all 14 measured coefficients, typically by a third."}, "notes": ["BoltzTraP2 interpolated the bands from 74 k-points that symmetry leaves distinct, and misses further points near the edges by about 5 meV.", "Each mass is that of one parabolic band with as many holes and the same conductivity or Seebeck coefficient.", "The values without an axis are for grains of all orientations side by side. In so low a symmetry the axes are the conductivity's principal ones, which are found anew at each doping and temperature.", "While one sign of carrier conducts, the coefficient depends on how the relaxation time changes with energy, and not on its length. The second set of values has scattering in proportion to the density of states, which in doped crystals missed measurements by more, nearly always falling short, and sometimes had the wrong sign.", "Doping only moves the Fermi level in the static crystal's bands, which is crude at 10²¹ per cm³. Phonon drag and polarons are left out, and whether the crystal can be so doped or so heated isn't calculated.", "The remaining notes are on the crystal's structure and ground state.", "r²SCAN binds monovalent Cu in oxides too weakly against divalent Cu and the metal, by about 0.1 eV for each Cu atom in our test against measurement. So it makes Cu₂O unstable against CuO and Cu, though the real one is stable.", "r²SCAN puts Cu's and Ag's filled d levels too high, so such a compound's gap is typically 0.8 to 1.5 eV too narrow, and can close."], "caution": "Some of these results are doubtful; see the notes after them.", "values": {"net_doping_per_cm3": [1e+18, 1e+19, 1e+20, 1e+21], "seebeck_coefficient_microvolt_per_K": {"300 K": [683, 485, 290, 115], "600 K": [764, 565, 367, 173], "900 K": [806, 607, 409, 213]}, "seebeck_coefficient_with_scattering_by_density_of_states_microvolt_per_K": {"300 K": [615, 417, 222, 55], "600 K": [712, 513, 316, 126], "900 K": [766, 567, 370, 176]}, "seebeck_coefficient_by_axis_microvolt_per_K": {"best conducting": {"300 K": [686, 488, 293, 114], "600 K": [760, 561, 363, 167], "900 K": [797, 599, 401, 203]}, "second": {"300 K": [632, 434, 240, 139], "600 K": [787, 589, 394, 209], "900 K": [829, 631, 433, 234]}, "third": {"300 K": [748, 549, 352, 102], "600 K": [773, 575, 376, 185], "900 K": [849, 651, 454, 269]}}, "conductivity_over_relaxation_time_1e18_per_ohm_m_s": {"300 K": [0.0054, 0.053, 0.51, 3.8], "600 K": [0.0028, 0.028, 0.28, 2.4], "900 K": [0.0019, 0.019, 0.19, 1.7]}, "conductivity_over_relaxation_time_by_axis_1e18_per_ohm_m_s": {"best conducting": {"300 K": [0.013, 0.13, 1.3, 9.4], "600 K": [0.0069, 0.069, 0.68, 5.8], "900 K": [0.0045, 0.045, 0.44, 3.9]}, "second": {"300 K": [0.002, 0.02, 0.18, 1.1], "600 K": [0.0009, 0.009, 0.089, 0.82], "900 K": [0.00068, 0.0068, 0.067, 0.64]}, "third": {"300 K": [0.00091, 0.0091, 0.091, 0.76], "600 K": [0.00068, 0.0067, 0.066, 0.52], "900 K": [0.0005, 0.005, 0.049, 0.45]}}, "fermi_level_below_the_valence_band_top_eV": {"300 K": [-0.15, -0.09, -0.03, 0.04], "600 K": [-0.37, -0.25, -0.13, 0.0], "900 K": [-0.6, -0.43, -0.25, -0.06]}, "conductivity_mass_in_electron_masses": {"300 K": [5.3, 5.3, 5.5, 7.5], "600 K": [9.9, 9.9, 10, 12], "900 K": [15, 15, 15, 17]}, "seebeck_mass_in_electron_masses": {"300 K": [4.3, 4.3, 4.4, 4.3], "600 K": [4.0, 4.0, 4.0, 3.8], "900 K": [3.7, 3.7, 3.7, 3.6]}, "highest_power_factor_over_relaxation_time_1e10_W_per_m_K2_s": {"300 K": 5.9, "600 K": 7.2, "900 K": 7.6}, "doping_at_that_power_factor_per_cm3": {"300 K": 4e+20, "600 K": 8e+20, "900 K": 1e+21}, "seebeck_coefficient_at_that_power_factor_microvolt_per_K": {"300 K": 175, "600 K": 192, "900 K": 213}, "gap_of_these_bands_eV": 3.61}, "structure": {"cell": {"a": 22.109, "b": 3.614, "c": 11.298, "beta": 98.62}, "sites": [["Sr", "2a", 0, 0, 0], ["Sr", "4i", 0.0096, 0, 0.3087], ["Sr", "4i", 0.1866, 0, 0.3977], ["Sr", "4i", 0.1862, 0, 0.7251], ["Sr", "4i", 0.1934, 0, 0.0703], ["Cu", "4i", 0.3933, 0, 0.1238], ["Zn", "4i", 0.3899, 0, 0.7972], ["Zn", "4i", 0.3975, 0, 0.4616], ["O", "4i", 0.0811, 0, 0.5906], ["O", "4i", 0.0936, 0, 0.1437], ["O", "4i", 0.2974, 0, 0.7689], ["O", "4i", 0.3033, 0, 0.4297], ["O", "4i", 0.3095, 0, 0.0986], ["O", "4i", 0.4114, 0, 0.6355], ["O", "4i", 0.4748, 0, 0.1497]], "relaxed_in": "r²SCAN", "starting_structure": "a measured one from the Crystallography Open Database"}, "ground_state": {"method": "r²SCAN", "program": "dft", "energy_above_hull_meV_per_atom": 2, "magnetic_order": "none"}, "notes_on_the_results": {"notes": ["The holes are so heavy that they may hop rather than move in bands, which the calculation assumes.", "The bands are r²SCAN's, corrected by a fit to HSE06's own levels at 48 k-points. Near the edges the fit misses a point that is left out of it by about 16 meV, on average.", "The bands have a gap of 3.61 eV, against a gap of 2.32 eV in r²SCAN with spin–orbit coupling.", "Within 0.3 eV of their top, the valence bands have maxima at the zone-boundary point k = (0.5, 0.5, −0.5) (one valley), at Γ (one valley, 0.04 eV lower), at the zone-boundary point k = (0.5, 0.5, −0.5) (one valley, 0.06 eV lower), at Γ (one valley, 0.12 eV lower) and further off at other points. Here k is in the reciprocal axes of the conventional cell. Near the valence band's top the fit misses one of HSE06's own levels by 38 meV, so a valley there may be only the fit's, and the holes' masses and coefficients may be well off. Valleys with a barrier of under 15 meV between them count as one.", "The highest power factor is sought among the dopings of 10¹⁷ to 10²¹ per cm³ that give the coefficient the carriers' own sign, and leave the Fermi level within 0.5 eV of the gap. At 900 K it is still rising at one of those limits."]}, "run_times": {"this_property": ["r²SCAN+SOC single point with band energies, 4 runs (29 atoms, 40 k-points): from 34 s (bands at 6 k-points) to 84 s (bands at 58 k-points) on 16 vCPUs (AMD EPYC), summing to 3.6 min.", "Gaussian-process model of a hybrid's correction to the bands, 4 runs: 1 to 2 s each on 4 vCPUs (AMD EPYC), summing to 7 s.", "HSE06+SOC single point with band energies, 7 runs (29 atoms, 10 k-points, bands at 6 k-points, light settings): 89 s to 1.9 min each on 32 vCPUs (AMD EPYC), summing to 12 min.", "BoltzTraP2, band interpolation and Boltzmann transport (29 atoms, 22 bands, 74 irreducible k-points): 4 s on 4 vCPUs (AMD EPYC).", "BoltzTraP2, band interpolation and search for valleys (29 atoms, 22 bands, 74 irreducible k-points): 2 s on 4 vCPUs (AMD EPYC).", "Together these used 7.1 vCPU-hours."]}}